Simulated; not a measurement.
{"formula": "PbAcO2Cl", "space_group": "I4mm", "property": "spin–orbit splittings at the band edges", "method": {"name": "r²SCAN with spin–orbit coupling", "program": "dft", "known_error": "In our tests on 11 semiconductors with no atom heavier than tellurium, r²SCAN's split-off energies were typically 5% under the measured ones (in Carrier and Wei, arXiv:cond-mat/0403409), while its gaps are usually too narrow, and its spin splittings have had only one test against measurement (Sakano et al., arXiv:1205.3005)."}, "notes": ["The bands, and so the gap, were made self-consistent with spin–orbit coupling, with no atom moved.", "Coordinates of k are in the reciprocal axes of the conventional cell.", "The remaining notes are on the crystal's structure and ground state.", "The gap in r²SCAN+rVV10 is typically 20 to 30% too narrow, by our tests.", "With spin–orbit coupling a gap in r²SCAN+rVV10 is usually too narrow, so it needn't be nearer the real one than the gap without."], "values": {"r²SCAN_gap_without_the_coupling_eV": 3.13, "r²SCAN_gap_with_the_coupling_eV": 2.91, "valence_top_at": "near k = (0.38, 0, 0.01)", "conduction_bottom_at": "near k = (0.02, 0.01, 1)", "valence_spin_splitting_meV": 63, "conduction_spin_splitting_meV": 55, "conduction_spin_splitting_coefficient_α_eV_Å": 0.8}, "structure": {"cell": {"a": 4.123, "c": 12.619}, "sites": [["Pb", "2a", 0, 0, 0], ["Ac", "2a", 0, 0, 0.3084], ["O", "4b", 0, 0.5, 0.4085], ["Cl", "2a", 0, 0, 0.6846]], "relaxed_in": "r²SCAN+rVV10", "starting_structure": "a calculated one from the Alexandria database"}, "ground_state": {"method": "r²SCAN+rVV10", "program": "dft", "energy_above_hull_meV_per_atom": 53, "magnetic_order": "none"}, "notes_on_the_results": {"notes": ["Without the coupling, neither edge is a threefold level that lies clear of the other bands, so no split-off energy is given.", "Spins at the valence edge: the band's two branches lie 63 meV apart. The edge is a valley away from the k-points at which time reversal makes them meet, so it has no linear coefficient. Of such points the band comes nearest to the edge at the zone-boundary point k = (0.5, 0, 0.5), 104 meV lower, near which its branches part by 2αk, with α of 0.21 eV Å along [0 1 0], 0.18 along [1 0 1], and next to nothing at right angles to both.", "Spins at the conduction edge: the band's two branches lie 55 meV apart. The edge lies 0.034 Å⁻¹ from the zone-boundary point k = (0, 0, 1), where time reversal makes them meet, and 14 meV lower than the band there. Near that point they part by 2αk, with a linear coefficient α of 0.80 eV Å across [0 0 1] and next to nothing along it. The spins circle round the point at right angles to k, in Rashba's pattern. Their component along any one axis makes up at most 50% of their squared length, with each direction of k weighted by its splitting squared. Rashba's pattern makes up 100% of the spins' squared length, with the same weights."]}, "run_times": {"this_property": ["r²SCAN single point, 2 runs (5 atoms): 9 s (100 k-points) and 18 s (400 k-points) on 4 vCPUs (Intel Xeon).", "r²SCAN single point with band energies, 2 runs (5 atoms, 100 k-points): 10 s (bands at 10 k-points) and 18 s (bands at 61 k-points) on 4 vCPUs (Intel Xeon).", "r²SCAN+SOC single point with band energies (5 atoms, 100 k-points, with a search for the band edges over many further k-points): 35 s on 16 vCPUs (Intel Xeon).", "Together these used 13 vCPU-minutes."]}}